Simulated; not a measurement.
{"material": "amorphous SiO₂/largely crystalline HfO₂ with an oxide layer of 50% La and 50% Na, at 10.9×10¹⁴ cations/cm²", "family": "thinner and thicker dipole layers between amorphous silica and largely crystalline hafnia", "design": {"dopant": "Na", "codopant": "La", "share": 50, "cations": 12}, "added_cations_1e14_per_cm2": {"La": 5.44, "Na": 5.44}, "method": "Learned potentials made this structure. NEP89 quenched the two films, and PET-MAD relaxed them, and then, with every mass set to 25 u, melted the middle of the stack at 5000 K, held it at 3200 K for 4.5 ps, cooled it to 1400 K in 9 ps and then to 100 K, and relaxed it. r²SCAN at 500 eV (PAW, Γ point, dipole correction) then relaxed it for up to 12 steps, towards 0.12 eV/Å. Atoms tagged 0 stayed where the potentials put them, and those tagged 2 moved as one body. The undoped stacks' and crystalline oxides' values were calculated beforehand in the DFT code, with the same PAW files. A threshold shift is the vacuum step of a blank, which is the same stack with a layer of HfO₂, less this stack's. The blank's layer has as many cations as this one. What HSE06 adds to the blank is taken from a blank with eight. No cell was tested for whether bonds still join the silica to the hafnia.", "check_against_measurements": "At this dose the method failed its check. With La, Al and Y, mean shifts from the blank were 0.37 V off, where predicting no shift gives 0.29, though the three came out in the measured order. From the stack with no layer, which wasn't the check's zero, they were 0.20 V off. The measured values were interpolated or scaled from other doses, and the other elements and quantities are unchecked at this one. Measured with La alone, in other stacks: −55 mV for each 10¹⁴/cm² (Suarez-Segovia et al., IEEE Electron Device Letters), and −0.35 V from a cap of unknown dose (Sato et al., VLSI Symposium 2008). No measured shift was compared for Na.", "limits": "There is no silicon channel, gate metal or fixed charge, and the layer was put at the interface by hand. The potentials have no explicit long-range electrostatics. PET-MAD's energies favour large dipoles more than r²SCAN's do, so it probably exaggerates differences between layers. The slab's free faces can set its gap. The melt's height is fixed by an assumed volume for each oxide, which the added thickness mostly repeats.", "note": "This is one small glass. Its step scatters from glass to glass by 0.6 to 1.2 V, depending on the layer, so only the mean of many is a prediction. A state's shares are as the DFT code divides it among the atoms, and another division would give other shares.", "zero_of_the_shifts": "The blank only adds HfO₂ to HfO₂, which should shift nothing, yet its vacuum step lies 0.41 ± 0.05 V from that of the stack with no layer, for an unknown cause. So the zero of these shifts is unsure by about that much, and those from the blank were mostly more negative than the measured ones.", "threshold_shift_of_all_cells_V": {"mean": -1.613, "standard_error": 0.081, "cells": 126, "mean_from_the_stack_with_no_layer": -1.198}, "r2SCAN": {"vacuum_step_hafnia_less_silica_eV": 0.534, "slab_gap_eV": 3.591, "highest_filled_state_shares": {"O": 0.95, "Si": 0.0, "Hf": 0.04, "Na": 0.0, "La": 0.0}, "lowest_empty_state_shares": {"O": 0.66, "Si": 0.18, "Hf": 0.01, "Na": 0.1, "La": 0.05}, "threshold_shift_V": -2.206, "largest_force_left_eV_per_angstrom": 0.732, "dopants": {"La": {"effective_coordination_number": 5.07, "oxygen_bond_angstrom": 2.42, "share_of_its_oxygens_on_Si": 0.35, "share_of_its_oxygens_on_Hf": 0.62}, "Na": {"effective_coordination_number": 4.04, "oxygen_bond_angstrom": 2.373, "share_of_its_oxygens_on_Si": 0.73, "share_of_its_oxygens_on_Hf": 0.36}}, "Si_O_Si_bridges": 42, "oxygens_on_one_Si": 13, "O_O_bonds": 0}, "structure_from_the_learned_potentials": {"cell_angstrom": [10.5, 10.5, 30.0], "elements": "O O O O O Si Si O Si Si Si Si O O O O O O Si O O O Si O Si Si O Si Si O O O O O O Si O O O O Si O O O O Si Si Si O O O Si Si Si O O O O O O O Si O O O Si O O Si Si O O Hf O O O Hf Hf O O O O Hf O O Hf O O Hf O Hf O O O Hf O O O O O Hf Hf O O O O O O O Hf O O O O O O O Hf Hf Hf Hf O O O O O Hf O O Hf Hf O O Hf Hf O O Hf Hf O Hf Hf O O Na O Na Na O Na O O O O La O La Na La La O O La La O O Na O", "tags": "000111011101001011000011101100111010001100010100101011000010011110001111122112112121112111222211122221122222211211121122211122222212112112111221111111111111111111111111", "positions_angstrom": [[0.65, 7.372, 8.636], [7.923, 1.244, 8.865], [8.606, 9.774, 5.852], [10.215, 3.676, 12.402], [4.492, 2.476, 11.307], [7.9, 6.308, 9.965], [7.054, 9.508, 6.294], [6.607, 6.787, 10.86], [8.206, 3.006, 9.373], [6.102, 7.539, 12.272], [3.577, 5.791, 7.227], [3.132, 8.458, 11.543], [9.646, 9.429, 8.16], [1.666, 3.479, 5.3], [9.037, 7.469, 10.177], [0.365, 2.667, 7.398], [0.88, 5.2, 10.46], [2.275, 8.351, 12.901], [6.63, 6.561, 7.03], [2.725, 1.775, 6.921], [2.504, 6.864, 6.628], [7.392, 6.573, 8.474], [3.174, 3.343, 11.719], [0.303, 9.253, 10.447], [9.312, 4.036, 13.785], [6.426, 0.661, 8.602], [5.608, 0.474, 9.98], [0.376, 3.678, 10.897], [10.016, 9.482, 6.591], [9.395, 3.806, 5.527], [9.752, 2.822, 10.031], [8.23, 4.772, 10.151], [3.457, 4.89, 11.209], [0.58, 0.2, 6.408], [8.138, 5.108, 13.437], [1.262, 1.297, 7.411], [8.175, 3.65, 7.84], [7.003, 2.709, 5.601], [6.978, 2.736, 10.557], [2.706, 7.259, 10.533], [0.353, 3.848, 6.251], [1.536, 0.612, 8.84], [5.041, 6.431, 7.319], [2.898, 3.216, 13.279], [3.737, 4.37, 6.481], [2.489, 8.407, 14.544], [5.783, 1.675, 5.91], [3.136, 2.977, 5.916], [8.692, 2.578, 14.169], [4.432, 2.27, 5.183], [1.549, 5.347, 19.91], [7.929, 3.869, 6.254], [2.44, 5.694, 10.201], [1.342, 0.043, 10.395], [6.676, 9.743, 7.867], [6.801, 7.912, 6.125], [5.627, 1.62, 7.544], [6.175, 0.134, 5.468], [7.219, 8.454, 12.898], [0.434, 5.36, 6.868], [0.163, 8.031, 6.175], [10.095, 8.372, 9.323], [2.805, 9.873, 10.798], [5.587, 6.316, 13.2], [2.937, 6.973, 15.114], [0.928, 6.899, 7.081], [2.892, 5.455, 8.658], [7.207, 5.324, 6.143], [5.87, 1.625, 11.157], [0.103, 10.124, 15.421], [1.85, 2.952, 10.83], [0.996, 8.763, 15.141], [6.697, 5.696, 14.811], [1.617, 0.126, 22.804], [10.362, 8.231, 24.814], [6.751, 6.592, 21.177], [1.699, 7.32, 20.389], [3.364, 1.543, 23.288], [0.822, 9.188, 20.229], [6.483, 7.227, 15.997], [6.866, 0.173, 24.759], [9.294, 4.194, 20.182], [10.362, 6.791, 23.291], [3.683, 9.601, 20.554], [1.14, 1.977, 19.237], [8.712, 6.144, 20.161], [5.113, 7.906, 23.0], [8.419, 0.8, 19.227], [8.696, 9.969, 20.71], [1.303, 5.048, 17.01], [5.114, 9.379, 24.389], [8.625, 5.378, 22.805], [3.364, 0.174, 24.76], [8.611, 7.904, 23.003], [1.964, 1.669, 17.448], [3.314, 1.676, 21.17], [8.57, 8.271, 19.762], [6.86, 8.232, 24.817], [5.113, 2.657, 22.997], [6.865, 5.422, 24.76], [5.114, 4.129, 24.388], [2.746, 5.159, 18.408], [6.504, 1.01, 12.467], [10.367, 5.422, 24.764], [3.364, 5.424, 24.762], [3.365, 8.234, 24.815], [8.625, 0.126, 22.805], [1.616, 5.376, 22.805], [10.366, 0.172, 24.762], [9.663, 2.391, 19.626], [6.866, 5.11, 19.154], [8.614, 2.655, 23.002], [3.565, 6.993, 21.19], [1.15, 0.86, 15.756], [4.378, 5.701, 17.29], [1.613, 7.904, 23.004], [6.684, 9.895, 20.863], [1.966, 0.305, 20.45], [3.362, 6.794, 23.29], [6.861, 6.793, 23.291], [1.614, 9.379, 24.39], [6.66, 10.181, 16.523], [2.588, 7.246, 18.55], [3.598, 9.48, 14.965], [5.119, 0.13, 22.804], [10.366, 2.982, 24.812], [8.614, 9.378, 24.39], [6.862, 2.983, 24.813], [1.617, 2.654, 23.0], [1.616, 4.128, 24.389], [9.816, 4.767, 16.973], [3.366, 2.982, 24.814], [3.025, 0.408, 18.443], [5.808, 4.596, 20.811], [6.863, 1.545, 23.289], [10.32, 6.806, 21.183], [6.138, 2.464, 17.813], [8.617, 4.128, 24.389], [5.208, 8.386, 20.731], [6.547, 2.778, 20.946], [5.961, 4.381, 17.507], [10.365, 1.541, 23.288], [5.115, 5.379, 22.803], [4.285, 4.207, 19.642], [2.088, 1.025, 13.564], [7.732, 4.655, 16.408], [9.519, 8.178, 12.98], [5.373, 8.373, 9.408], [0.725, 0.875, 11.604], [6.341, 4.583, 11.775], [3.097, 3.202, 17.144], [9.253, 6.264, 18.175], [10.246, 4.654, 14.943], [9.727, 2.864, 17.595], [5.261, 1.235, 19.786], [9.816, 10.36, 14.007], [3.019, 4.68, 15.167], [5.854, 9.875, 14.257], [7.865, 8.441, 17.5], [7.876, 1.473, 16.495], [5.389, 4.35, 15.335], [10.277, 1.138, 21.154], [4.256, 8.122, 17.067], [8.979, 1.145, 12.365], [4.753, 8.386, 11.734], [5.675, 8.214, 18.84], [2.235, 3.759, 21.169], [9.538, 9.988, 16.613]]}, "structure_after_r2SCAN": {"cell_angstrom": [10.5, 10.5, 30.0], "elements": "O O O O O Si Si O Si Si Si Si O O O O O O Si O O O Si O Si Si O Si Si O O O O O O Si O O O O Si O O O O Si Si Si O O O Si Si Si O O O O O O O Si O O O Si O O Si Si O O Hf O O O Hf Hf O O O O Hf O O Hf O O Hf O Hf O O O Hf O O O O O Hf Hf O O O O O O O Hf O O O O O O O Hf Hf Hf Hf O O O O O Hf O O Hf Hf O O Hf Hf O O Hf Hf O Hf Hf O O Na O Na Na O Na O O O O La O La Na La La O O La La O O Na O", "tags": "000111011101001011000011101100111010001100010100101011000010011110001111122112112121112111222211122221122222211211121122211122222212112112111221111111111111111111111111", "positions_angstrom": [[0.65, 7.372, 8.636], [7.923, 1.244, 8.865], [8.606, 9.774, 5.852], [10.284, 3.711, 12.368], [4.464, 2.432, 11.27], [7.901, 6.305, 9.969], [7.054, 9.508, 6.294], [6.603, 6.743, 10.859], [8.204, 3.024, 9.373], [6.058, 7.445, 12.286], [3.577, 5.791, 7.227], [3.122, 8.428, 11.5], [9.646, 9.429, 8.16], [1.666, 3.479, 5.3], [9.026, 7.485, 10.165], [0.365, 2.667, 7.398], [0.872, 5.21, 10.413], [2.23, 8.317, 12.824], [6.63, 6.561, 7.03], [2.725, 1.775, 6.921], [2.504, 6.864, 6.628], [7.392, 6.573, 8.474], [3.172, 3.342, 11.671], [0.312, 9.275, 10.438], [9.421, 4.103, 13.77], [6.426, 0.661, 8.602], [5.606, 0.457, 9.968], [0.394, 3.689, 10.86], [10.016, 9.482, 6.591], [9.395, 3.806, 5.527], [9.751, 2.817, 10.021], [8.256, 4.768, 10.132], [3.458, 4.892, 11.182], [0.58, 0.2, 6.408], [8.306, 5.24, 13.396], [1.262, 1.297, 7.411], [8.175, 3.65, 7.84], [7.003, 2.709, 5.601], [6.905, 2.784, 10.457], [2.681, 7.256, 10.479], [0.353, 3.848, 6.251], [1.536, 0.612, 8.84], [5.041, 6.431, 7.319], [2.925, 3.246, 13.231], [3.737, 4.37, 6.481], [2.502, 8.505, 14.448], [5.783, 1.675, 5.91], [3.136, 2.977, 5.916], [8.699, 2.668, 14.075], [4.432, 2.27, 5.183], [1.884, 5.507, 19.888], [7.929, 3.869, 6.254], [2.433, 5.691, 10.189], [1.384, 0.039, 10.4], [6.676, 9.743, 7.867], [6.801, 7.912, 6.125], [5.627, 1.62, 7.544], [6.175, 0.134, 5.468], [7.163, 8.372, 12.909], [0.434, 5.36, 6.868], [0.163, 8.031, 6.175], [10.103, 8.379, 9.331], [2.849, 9.843, 10.735], [5.587, 6.192, 13.19], [2.99, 7.118, 15.081], [0.928, 6.899, 7.081], [2.892, 5.455, 8.658], [7.207, 5.324, 6.143], [5.87, 1.643, 11.115], [0.135, 10.238, 15.286], [1.866, 2.97, 10.752], [1.017, 8.872, 15.04], [6.849, 5.728, 14.797], [1.888, 0.171, 22.607], [10.632, 8.276, 24.617], [7.011, 6.737, 20.98], [1.92, 7.485, 20.271], [3.635, 1.588, 23.09], [0.946, 9.358, 20.162], [6.6, 7.32, 15.855], [7.136, 0.218, 24.562], [9.555, 4.455, 19.334], [10.633, 6.836, 23.093], [3.927, 9.773, 20.182], [1.403, 2.319, 19.178], [8.9, 6.397, 19.843], [5.383, 7.951, 22.803], [8.664, 0.98, 19.027], [9.014, 10.137, 20.512], [1.364, 5.193, 16.984], [5.384, 9.424, 24.192], [8.895, 5.422, 22.607], [3.634, 0.218, 24.563], [8.881, 7.948, 22.805], [1.806, 1.922, 17.204], [3.554, 1.751, 20.951], [8.776, 8.434, 19.576], [7.13, 8.277, 24.62], [5.384, 2.702, 22.8], [7.136, 5.467, 24.562], [5.384, 4.174, 24.19], [2.863, 5.331, 18.261], [6.572, 1.048, 12.396], [10.637, 5.467, 24.567], [3.634, 5.469, 24.565], [3.635, 8.278, 24.618], [8.895, 0.171, 22.607], [1.886, 5.421, 22.608], [10.636, 0.216, 24.565], [9.903, 2.552, 19.383], [7.04, 5.318, 18.934], [8.885, 2.699, 22.805], [3.848, 7.164, 20.994], [1.161, 1.004, 15.46], [4.457, 5.864, 17.114], [1.884, 7.949, 22.806], [6.964, 10.088, 20.651], [2.184, 0.453, 20.125], [3.633, 6.838, 23.092], [7.132, 6.838, 23.093], [1.885, 9.424, 24.192], [6.726, 10.327, 16.332], [2.683, 7.417, 18.405], [3.615, 9.623, 14.736], [5.389, 0.175, 22.607], [10.636, 3.027, 24.614], [8.885, 9.422, 24.192], [7.133, 3.028, 24.616], [1.887, 2.699, 22.803], [1.887, 4.173, 24.192], [9.894, 4.864, 17.027], [3.637, 3.027, 24.616], [2.747, 0.463, 18.102], [6.018, 4.818, 20.593], [7.134, 1.589, 23.091], [10.522, 6.875, 20.947], [6.264, 2.541, 17.714], [8.888, 4.173, 24.192], [5.442, 8.585, 20.567], [6.861, 3.064, 20.748], [5.972, 4.457, 17.442], [10.636, 1.586, 23.09], [5.386, 5.424, 22.606], [4.578, 4.305, 19.321], [2.495, 1.007, 13.624], [7.863, 4.657, 16.342], [9.418, 8.115, 13.076], [5.476, 8.44, 9.506], [0.836, 0.882, 11.626], [6.493, 4.531, 11.857], [3.142, 3.296, 16.887], [9.354, 6.587, 17.861], [10.377, 4.637, 14.933], [10.142, 2.76, 17.341], [5.564, 1.428, 19.7], [9.687, 10.32, 13.95], [3.148, 4.811, 15.039], [5.947, 9.943, 14.152], [7.969, 8.602, 17.32], [7.978, 1.615, 16.371], [5.511, 4.387, 15.311], [10.486, 1.306, 20.943], [4.349, 8.302, 16.949], [9.077, 1.192, 12.329], [4.733, 8.309, 11.727], [5.861, 8.317, 18.682], [2.429, 3.761, 20.952], [9.652, 10.169, 16.552]]}, "run_times": ["melt and quench of 2 cells with the learned potential PET-MAD, 64 runs (168 atoms): 3,001 to 10,819 s each on 4 vCPUs (AMD EPYC, Intel Xeon).", "r²SCAN relaxation, 126 runs (168 atoms): 140 to 1,086 s each on 16 vCPUs (AMD EPYC, Intel Xeon).", "HSE06 single point, 4 runs (168 atoms): 629 to 934 s each on 16 vCPUs (AMD EPYC, Intel Xeon)."]}